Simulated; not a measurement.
{"formula": "LaAu2AlSn", "space_group": "P4/nmm", "property": "optical response and colour of a metal", "method": {"name": "r²SCAN", "program": "dft", "known_error": "In our tests on 21 metals, its reflectance near 633 nm missed the measured one by 4 percentage points in the median, but by 19 to 28 in copper, TiN and AuAl₂, and in an earlier test by 38 in VN."}, "notes": ["The spectrum is that of independent particles, without local fields or spin–orbit coupling. The free electrons' damping isn't calculated, but taken as 0.1 eV. The transitions between bands are smeared by 0.1 eV, and their lifetimes, which would smooth peaks and dips, are left out.", "A reflectance is a flat surface's at normal incidence, and the colour is that of its mirror reflection in daylight. They and ε are means over polarisations. The film is free-standing and has that mean ε, and the sunlight is AM1.5G. The sphere is far smaller than the wavelength, and a value for a range is a mean over photon energy. The dip is the lowest clear local minimum from 390 to 750 nm, and its place is only rough.", "r²SCAN puts the filled d bands of Au too high, so any transitions from them begin too low, in a true metal by some tenths of an eV. r²SCAN misplaces the f levels of La, so the transitions from or to them are unreliable.", "The lowest plasmon is taken as the first energy at which ε₁ rises through zero with an ε₂ under 2, or under 5 if that zero is sharp. The strongest peak of energy loss can lie far higher. Over 8 eV ε₁ often grazes zero, so the plasmon can be many eV wide, and another zero could have counted. Its energy hasn't been tested against measurement."], "values": {"unscreened_plasma_energy_of_free_electrons_eV": 4.78, "least_unscreened_plasma_energy_over_polarisations_eV": 4.41, "polarisation_of_plasmon_and_onset": "across c", "lowest_plasmon_eV": 12.22, "interband_onset_eV": null, "reflectance_percent": {"450 nm": 49, "550 nm": 51, "633 nm": 48, "650 nm": 48}, "permittivity_at_633_nm": {"ε1": 2.8, "ε2": 16}, "dip_in_reflectance": {"wavelength_nm": 660, "reflectance_percent": 48}, "interband_ε2": {"0.5 eV": 48, "0.75 eV": 33, "1 eV": 22, "1.25 eV": 16, "1.5 eV": 18, "2 eV": 16, "3 eV": 12, "5 eV": 7.0}, "colour_CIELAB": {"L*": 77, "a*": -3, "b*": 1, "C*": 3}, "sunlight_absorbed_by_an_opaque_piece_percent": 43, "daylight_through_a_10_nm_film_percent": 25, "width_of_hyperbolic_range_eV": 0.0, "absorption_of_a_small_sphere_in_water_um2_per_um3": {"400 to 700 nm": 17, "700 to 1350 nm": 7.3}, "mean_interband_ε2_from_800_to_2500_nm": 25}, "structure": {"origin_choice": 2, "cell": {"a": 4.532, "c": 10.958}, "sites": [["La", "2c", 0.25, 0.25, 0.2531], ["Au", "2a", 0.75, 0.25, 0], ["Au", "2c", 0.25, 0.25, 0.6126], ["Al", "2b", 0.75, 0.25, 0.5], ["Sn", "2c", 0.25, 0.25, 0.857]], "relaxed_in": "r²SCAN", "starting_structure": "a calculated one from the Open Quantum Materials Database"}, "ground_state": {"method": "r²SCAN", "program": "dft", "energy_above_hull_meV_per_atom": 0, "magnetic_order": "none"}, "notes_on_the_results": {"notes": ["The free electrons' plasma energy is 4.78 eV (5.0 across c and 4.4 along c). The plasmon is given for light polarised across c, where the crystal conducts best. That polarisation's ε₁ first rises through zero at 1.35 eV, but with an ε₂ of 17 that is too damped to count as a plasmon. The lowest zero that is sharp, or has little loss, is the plasmon at 12.22 eV.", "For light polarised across c, the ε₂ of the transitions between bands is already over 1 at 0.3 eV, the lowest energy that is looked at, so no onset is given. A clear window, in which it stays under 1 just above the plasmon, is looked for only where the plasmon lies under 5 eV.", "At 633 nm, by axis, ε is 5.4 + 17i across c and −2.3 + 15i along c. Depending on the polarisation, it reflects 47% across c and 52% along c, a contrast of 5 points.", "The absorption of a small sphere of it in water has no strong, clear peak between 0.5 and 5 eV, but rises to 76 μm² per μm³ by 5 eV. The sphere's plasmon needs ε₁ near −3.5 and a small ε₂.", "From 1.64 eV to 2.33 eV, ε₁ is negative for one polarisation and positive for another, and that is the widest of several such stretches. But to count as hyperbolic it has to be larger in size than ε₂ in both, and no such range is 0.05 eV wide. Within that stretch it comes nearest at 1.82 eV, where ε is 3.5 + 15i across c and −3.5 + 16i along c."]}, "run_times": {"this_property": ["r²SCAN single point with independent-particle optics (10 atoms, 256 k-points, 128-point k-mesh for the optics, 156 bands, k·p interpolation between the k-points): 1.8 min on 4 vCPUs (AMD EPYC)."]}}